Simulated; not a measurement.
{"molecule": "MoOCl(NEtMe)", "what": "The cross section and rate for the ionisation of chloro(ethylmethylamido)oxomolybdenum by electrons, with its polarisability, in the gas", "formula": "C3H8ClMoNO", "ligands": {"NEtMe": "ethylmethylamido"}, "about": "Each species is calculated as one molecule in vacuum, in its lowest form found. Molecules are chosen to fill series, and some have never been made.", "series": ["The ions of MoOClX, in the gas"], "method": {"structure": "The lowest form found of the neutral, a triplet, from starts that the learned potential OrbMol-v2 proposed. It was relaxed in ωB97X-D3(BJ), in PySCF.", "cross_section": "The binary-encounter-Bethe (BEB) model of Kim and Rudd (Phys. Rev. A 50, 3954), a formula with no fitted constant, on the binding and kinetic energies of Hartree–Fock orbitals from PySCF 2.15.1. Those are in def2-TZVP. The level with the largest share (84%) of the orbital that ωB97X-D3(BJ)'s ion lacks is moved to ωB97M-V's vertical ionisation energy, as is any that lies above that, and the others keep Hartree–Fock's energies, which are often too deep. The rates depend strongly on those levels, so they're rougher than the peak. It's the total over all the ions that a collision gives, but leaves out excitation followed by autoionisation. Orbitals of like energies are listed together. Atoms beyond Ne have that basis uncontracted, and SBKJC core potentials, after Huo and Kim (Chem. Phys. Lett. 319, 576). Ionisation from those cores is left out.", "on_G₀W₀'s_levels": "The same sum, on ωB97X-D3(BJ)'s orbitals in that basis, with their binding energies from PySCF's G₀W₀ (density-fitted, by analytic continuation), and with no level moved. Each estimates a band of the photoelectron spectrum, without spin–orbit coupling, though beyond about 20 eV a real band often breaks up into satellites. Levels that DFT puts deeper than 40 eV only keep DFT's energies, and are marked so. A level's make-up is Löwdin's, in the free atoms' orbitals. Each spin has levels of its own, which only roughly stand for the ion's multiplets.", "dipole_and_polarisability": "ωB97M-V without its VV10 term, in PySCF, with all electrons in x2c-TZVPPall and diffuse functions. The polarisability is the electronic part alone, from the dipole in small static fields."}, "checks_against_measurements": ["On 1 measured peak cross section of a transition metal's compound, BEB on Hartree–Fock's levels is off by 0.30 Å² (2.0%), but that is too few to judge. BEB on G₀W₀'s levels is off by 9.7%.", "The rates, and the cross sections away from the peak, aren't checked.", "On 23 measured first photoelectron bands of transition metals' compounds (mostly closed shells), G₀W₀ is off by a mean of 0.25 eV (2.6%) and at most 0.7 eV, which passes the limit of 5% that was set beforehand. Their deeper levels aren't checked.", "On 16 measured polarisabilities (of hydrides, halides, three metallocenes and OsO4), ωB97M-V is off by a mean of 0.31 Å³ (3.6%), which passes the limit of 6% that was set beforehand, as do its trends. It had no case like this one, so this counts as unchecked."], "doubts": ["Some of these results are doubtful; see the notes after them."], "vertical_ionisation_energy_eV": {"ωB97M-V": 7.85, "PBE0-D3(BJ)": 7.7, "r²SCAN-D4": 7.46, "B2GP-PLYP-D3(BJ)": 7.92, "CCSD(T)": 7.68}, "Hartree–Fock_orbitals_[binding_eV,kinetic_eV,electrons]": [[9.3, 46.2, 1, "moved to the ionisation energy"], [10.5, 40.2, 1], [10.8, 44.4, 1], [11.6, 36.7, 1], [12.2, 22.5, 1], [12.2, 26.8, 2], [12.6, 40.6, 1], [13.2, 43.3, 2], [13.6, 31.1, 1], [14.0, 29.5, 1], [14.0, 33.1, 2], [14.2, 39.3, 3], [14.6, 36.9, 2], [15.4, 55.9, 3], [15.6, 42.4, 1], [15.8, 51.5, 1], [16.2, 27.7, 2], [17.3, 33.4, 2], [17.8, 33.5, 2], [18.0, 25.5, 2], [22.5, 37.8, 2], [24.8, 38.6, 2], [28.1, 36.9, 2], [28.6, 15.7, 2], [32.6, 68.0, 1], [32.9, 49.1, 1], [33.1, 60.2, 1], [34.3, 82.9, 1], [50.0, 50.9, 2], [52.9, 49.5, 1], [54.9, 49.8, 3], [82.7, 33.1, 1], [85.7, 32.7, 1], [306.4, 435.9, 6], [423.7, 601.9, 2], [560.2, 794.6, 2]], "BEB_cross_section_Å²": {"8 eV": 0.0133, "10 eV": 0.201, "12 eV": 0.531, "15 eV": 1.97, "20 eV": 5.8, "30 eV": 11.6, "50 eV": 16.7, "70 eV": 18.0, "100 eV": 17.8, "200 eV": 14.5, "500 eV": 8.64, "1000 eV": 5.27}, "its_peak": {"eV": 80, "Å²": 18.1}, "BEB_rate_coefficient_for_Maxwellian_electrons_m³_per_s": {"kT = 2 eV": {"value": 4e-16, "with_the_methods'_highest_and_lowest_ionisation_energies": [3.9e-16, 4.6e-16]}, "kT = 3 eV": {"value": 3.1e-15, "with_the_methods'_highest_and_lowest_ionisation_energies": [3.1e-15, 3.3e-15]}, "kT = 5 eV": {"value": 2.1e-14, "with_the_methods'_highest_and_lowest_ionisation_energies": [2.1e-14, 2.2e-14]}, "kT = 10 eV": {"value": 1.2e-13, "with_the_methods'_highest_and_lowest_ionisation_energies": [1.2e-13, 1.2e-13]}}, "on_G₀W₀'s_levels": {"G₀W₀_levels_[binding_eV,kinetic_eV,electrons,make-up]": [[7.9, 51.6, 1, "44% Mo 4d, 25% N 2p"], [8.7, 44.9, 1, "63% Mo 4d"], [9.5, 41.3, 1, "57% N 2p"], [10.1, 40.2, 1, "34% N 2p, 27% Mo 4d"], [11.2, 28.4, 2, "84% Cl 3p"], [11.3, 24.5, 1, "88% Cl 3p"], [11.5, 41.7, 1, "42% Cl 3p, 31% O 2p"], [11.6, 46.2, 1, "35% O 2p, 29% Cl 3p"], [11.9, 34.7, 1, "53% Cl 3p, 27% Mo 4d"], [12.6, 34.7, 2, "34% Cl 3p, 20% C 2p"], [13.1, 43.1, 3, "45% C 2p, 22% O 2p"], [13.2, 30.2, 2, "47% C 2p, 39% H 1s"], [13.2, 57.2, 1, "50% O 2p"], [13.3, 45.9, 3, "35% O 2p"], [13.4, 55.1, 1, "50% O 2p, 24% Mo 4d"], [14.2, 40.1, 2, "27% C 2p, 24% O 2p"], [15.2, 27.4, 2, "59% C 2p, 32% H 1s"], [16.0, 33.8, 2, "48% C 2p, 22% N 2p"], [16.4, 33.7, 2, "48% C 2p, 23% N 2p"], [16.6, 25.9, 2, "55% C 2p, 24% H 1s"], [20.1, 38.8, 2, "28% H 1s, 24% C 2p"], [22.1, 39.8, 2, "39% C 2s, 32% H 1s"], [23.8, 16.0, 2, "91% Cl 3s"], [24.6, 37.9, 2, "53% C 2s, 25% H 1s"], [27.6, 77.3, 2, "64% O 2s"], [28.2, 55.0, 2, "34% N 2s, 22% C 2s"], [45.4, 50.5, 2, "98% Mo 4p", "DFT's"], [47.5, 49.8, 4, "95% Mo 4p", "DFT's"], [73.8, 33.1, 2, "97% Mo 4s", "DFT's"], [280.5, 435.5, 6, "99% C 1s", "DFT's"], [392.8, 601.4, 2, "100% N 1s", "DFT's"], [523.6, 793.8, 2, "100% O 1s", "DFT's"]], "BEB_cross_section_Å²": {"8 eV": 0.0116, "10 eV": 0.318, "12 eV": 1.04, "15 eV": 3.36, "20 eV": 8.04, "30 eV": 14.7, "50 eV": 20.1, "70 eV": 21.3, "100 eV": 20.8, "200 eV": 16.6, "500 eV": 9.8, "1000 eV": 5.96}, "its_peak": {"eV": 75, "Å²": 21.3}, "BEB_rate_coefficient_for_Maxwellian_electrons_m³_per_s": {"kT = 2 eV": 6.4e-16, "kT = 3 eV": 4.8e-15, "kT = 5 eV": 3e-14, "kT = 10 eV": 1.5e-13}, "agreement": "Its first level, at 7.85 eV, is within 1% of ωB97M-V's vertical ionisation energy. Its peak is 17% above that on Hartree–Fock's levels, and its rate at kT = 3 eV is 54% above theirs."}, "in_ωB97M-V": {"dipole_moment_D": 4.47, "mean_polarisability_Å³": 15.8}, "atoms_in_ωB97X-D3(BJ)_Å": "Mo 0.000 0.000 0.000; O 0.556 1.284 0.892; Cl 1.132 -0.591 -1.916; C -2.832 1.429 0.850; C -3.034 -0.040 0.512; N -1.801 -0.683 0.087; C -1.955 -2.080 -0.301; H -3.786 1.888 1.149; H -2.118 1.556 1.679; H -2.446 1.986 -0.020; H -3.441 -0.578 1.389; H -3.781 -0.146 -0.297; H -2.291 -2.701 0.548; H -2.687 -2.181 -1.123; H -0.996 -2.491 -0.662", "notes_on_the_results": {"doubts": ["The singlet of MoOCl(NEtMe) lies too close to its triplet to be sure of its spin.", "In ωB97M-V, MoOCl(NEtMe)⁺ at the neutral's structure is a mixture of spins (⟨S²⟩ is 0.90, against 0.75 for a pure doublet), and no energy is corrected for that."]}, "run_times": ["ωB97X-D3(BJ) relaxations of a neutral species, with its vibrations, and its single points in four functionals and with spin–orbit coupling, and its ions at that structure, its Hartree–Fock orbitals and its dipole in small fields, in PySCF (15 atoms): 2,183 s on 8 vCPUs (AMD EPYC).", "ωB97X-D3(BJ) single points of a neutral and its cation, with the neutral's Hartree–Fock orbitals and G0W0 levels, in PySCF (15 atoms): 290 s on 8 vCPUs (AMD EPYC)."]}